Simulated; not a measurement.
{"formula": "SrMg2Sn2", "space_group": "P2_1/m", "property": "relaxed structure and formation energy", "method": {"name": "r²SCAN", "program": "dft", "known_error": "On alloys and other crystals with few anions or none in our tests, it missed measured formation enthalpies by 0.05 eV per atom and volumes by 1.5% on average. Its competing phases and elements may have used any of our builds. Put on one zero, their energies agreed within 0.13 meV per atom in nine of ten, but about one magnetic run in fifty ended in another state."}, "notes": ["A learned potential took the relaxation's first steps, and DFT finished it. No distortion of lower symmetry was looked for, except any that an order of spins or orbitals brings, so the crystal may be unstable against one.", "The values with spin–orbit coupling rest on a further run, with no atom moved. All the others leave it out.", "The hull is built from a list of measured and predicted phases of these elements, in the same method. Most of those were relaxed by a learned potential and then loosely by DFT, which in a few left the potential's cell as it was.", "The states at the Fermi level are averaged over about 0.1 eV.", "A label such as Mg1 counts that element's sites, in the structure's order.", "The formation energy is relative to fcc Sr (ferromagnetic in r²SCAN, unlike the real metal; the moments lower that metal by about 8 meV per Sr atom), hcp Mg and grey Sn.", "r²SCAN puts grey tin, the reference for Sn, about 0.1 eV per atom too far below white tin, the metal (against the real difference in Mehl et al., arXiv:2010.07168). So a metal's formation energy can be about 0.1 eV too high for each Sn atom, as our fit to measured intermetallics also finds, with a wide scatter. That changes its energy above the hull only where elemental Sn is a competing phase."], "values": {"formation_energy_eV_per_atom": -0.494, "energy_above_hull_meV_per_atom": 12, "cohesive_energy_eV_per_atom": 2.84, "band_gap_eV": 0.0, "states_at_fermi_level_per_eV_per_atom": 0.13, "unenhanced_sommerfeld_coefficient_mJ_per_K2_per_mol_of_atoms": 0.3, "density_g_per_cm3": 4.43, "volume_Å3_per_atom": 27.99, "magnetic_order": "none", "formation_energy_with_spin_orbit_eV_per_atom": -0.495, "band_gap_with_spin_orbit_eV": 0.0, "states_at_fermi_level_with_spin_orbit_per_eV_per_atom": 0.12, "dimensions_of_bonding": 3, "is_polar": false, "nearest_neighbours_Å": {"Mg–Sn": 2.75, "Sr–Sn": 3.63}, "neighbours": {"Sr": "8 Sn at 3.63 to 4.11 Å and 8 Mg at 3.64 to 3.87 Å [1 more Sn at 4.71 Å]", "Mg1": "5 Sn (1 at 2.75, 1 at 2.89 and 3 at 2.94 Å) and 4 Sr (2 at 3.64 and 2 at 3.70 Å)", "Mg2": "4 Sn at 2.93 Å, 4 Mg (2 at 3.38 and 2 at 3.40 Å) and 4 Sr (1 at 3.85, 2 at 3.86 and 1 at 3.87 Å)", "Sn1": "5 Mg (1 at 2.75 and 4 at 2.93 Å) and 4 Sr (2 at 3.63 and 2 at 3.67 Å)", "Sn2": "4 Mg (1 at 2.89 and 3 at 2.94 Å), 2 Sn at 3.15 Å and 4 Sr (1 at 3.68, 2 at 3.89 and 1 at 4.11 Å) [2 more Sn at 3.65 Å]"}, "lowest_mixture_of_other_formulas": [{"formula": "SrMg4Sn3", "space_group": "P4/mmm", "share_of_atoms": 0.533, "formation_energy_eV_per_atom": -0.411, "structure_is_from": "OQMD"}, {"formula": "Sr3Mg4Sn4", "space_group": "Immm", "share_of_atoms": 0.367, "formation_energy_eV_per_atom": -0.601, "structure_is_from": "Alexandria"}, {"formula": "SrSn2", "space_group": "P6_3mc", "share_of_atoms": 0.1, "formation_energy_eV_per_atom": -0.604, "structure_is_by_analogy": true}], "energy_above_that_mixture_meV_per_atom": 6}, "structure": {"cell": {"a": 4.794, "b": 4.795, "c": 12.182, "beta": 91.4}, "sites": [["Sr", "2e", 0.2305, 0.25, 0.2513], ["Mg", "2e", 0.2853, 0.25, 0.8639], ["Mg", "2e", 0.7488, 0.25, 0.5], ["Sn", "2e", 0.2573, 0.25, 0.6379], ["Sn", "2e", 0.7869, 0.25, 1.0001]], "relaxed_in": "r²SCAN", "before_relaxation": {"source": "a guess, made by putting other elements into another crystal's structure, and relaxing or resizing it with learned potentials", "space_group": "P2_1/m", "cell": {"a": 4.833, "b": 4.818, "c": 12, "beta": 90.56}, "sites": [["Sr", "2e", 0.2371, 0.25, 0.2485], ["Mg", "2e", 0.2766, 0.25, 0.8648], ["Mg", "2e", 0.7493, 0.25, 0.5002], ["Sn", "2e", 0.2535, 0.25, 0.6375], ["Sn", "2e", 0.7755, 0.25, 0.9997]]}}, "notes_on_the_results": {"notes": ["The crystal lies 12 meV per atom above another structure of this formula, one from OQMD in space group I4/mmm. That structure has a formation energy of −0.506 eV per atom and 28.2 Å³ per atom, and is listed with 5 atoms in its primitive cell. On its own mesh of k-points, that structure's gap is zero in r²SCAN.", "The relaxed crystal is itself among the listed phases, one built by analogy with a form of SrZn₂Sn₂.", "No moments survive from a start with parallel spins.", "It has no gap, as the valence and conduction bands overlap, by at least 0.45 eV.", "With spin–orbit coupling it has no gap, as the valence and conduction bands overlap by at least 0.49 eV. Without it there is none, as they overlap by at least 0.45 eV. The two overlaps come from different k-points, so a change in them needn't all be the coupling's."]}, "run_times": {"relaxation_and_ground_state": ["The learned potential PET-MAD, first guess at the structure, which DFT may not use (10 atoms): 14 s on 4 vCPUs (Intel Xeon).", "r²SCAN single point, 2 runs (10 atoms): 19 s (120 k-points, light settings) and 25 s (32 k-points, spin-polarised) on 4 vCPUs (Intel Xeon).", "r²SCAN single point, 2 runs (10 atoms): 8 s (120 k-points, spin-polarised, light settings) and 13 s (324 k-points) on 16 vCPUs (Intel Xeon).", "r²SCAN relaxation, 2 runs (10 atoms): 17 s (128 k-points, 5 steps) and 19 s (324 k-points, 4 steps) on 16 vCPUs (Intel Xeon).", "r²SCAN single point with band energies, 3 runs (10 atoms, 168 k-points): from 16 s (bands at 226 k-points) to 19 s (bands at 65 k-points) on 16 vCPUs (Intel Xeon), summing to 52 s.", "r²SCAN single point with density of states (10 atoms, 72 k-points, 576-point k-mesh for the density of states): 14 s on 16 vCPUs (Intel Xeon).", "r²SCAN+SOC single point with density of states (10 atoms, 72 k-points, 576-point k-mesh for the density of states): 48 s on 16 vCPUs (Intel Xeon).", "r²SCAN+SOC single point with band energies (10 atoms, 72 k-points, bands at 14 k-points): 18 s on 16 vCPUs (Intel Xeon).", "Together these used 54 vCPU-minutes."]}}